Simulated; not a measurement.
{"formula": "Sr4YTi3O12", "space_group": "Im-3m", "property": "relaxed structure and formation energy", "method": {"name": "r²SCAN", "program": "dft", "known_error": "On oxides and halides in our tests, it missed measured formation enthalpies by 0.07 eV per atom and volumes by 1% on average. Its competing phases and elements may have used any of our builds. Put on one zero, their energies agreed within 0.13 meV per atom in nine of ten, but about one magnetic run in fifty ended in another state."}, "notes": ["A learned potential took the relaxation's first steps, and DFT finished it. No distortion of lower symmetry was looked for, except any that an order of spins or orbitals brings, so the crystal may be unstable against one.", "The hull is built from a list of measured and predicted phases of these elements, in the same method. Most of those were relaxed by a learned potential and then loosely by DFT, which in a few left the potential's cell as it was.", "In our tests the cohesive energies of 22 transition metals missed by 0.4 eV per atom on average, and a compound carries its elements' errors in proportion.", "The states at the Fermi level are averaged over about 0.1 eV.", "A label such as O1 counts that element's sites, in the structure's order.", "Our list of phases has no other structure of this formula, so none was compared.", "Without a U, r²SCAN can turn an insulating oxide or halide with moments into a metal.", "r²SCAN can give a metal moments that are too large, or that the real one lacks, and can choose the wrong order."], "caution": "Some of these results are doubtful; see the notes after them.", "values": {"formation_energy_eV_per_atom": -3.288, "energy_above_hull_meV_per_atom": 99, "cohesive_energy_eV_per_atom": 6.26, "band_gap_eV": 0.0, "states_at_fermi_level_per_eV_per_atom": 0.3, "unenhanced_sommerfeld_coefficient_mJ_per_K2_per_mol_of_atoms": 0.71, "density_g_per_cm3": 4.94, "volume_Å3_per_atom": 13.01, "magnetic_order": "ferromagnetic", "kind_of_order_is_decided_in_this_method": false, "net_moment_μB_per_formula_unit": 1.0, "dimensions_of_bonding": 3, "is_polar": false, "nearest_neighbours_Å": {"Ti–O": 1.87, "Y–O": 2.15, "Sr–O": 2.84}, "neighbours": {"Sr": "12 O (6 at 2.84 and 6 at 2.85 Å) [SrO₁₂ cuboctahedron]", "Y": "6 O at 2.15 Å [YO₆ octahedron]", "Ti": "6 O (2 at 1.87 and 4 at 2.01 Å) [TiO₆ octahedron]", "O1": "2 Ti at 2.01 Å (180° apart) and 4 Sr at 2.84 Å", "O2": "1 Ti at 1.87 Å, 1 Y at 2.15 Å and 4 Sr at 2.85 Å"}, "shortest_distances_of_other_pairs_Å": {"Sr–Y": 3.48, "Sr–Ti": 3.48}, "lowest_mixture_of_other_formulas": [{"formula": "Sr4Ti3O10", "space_group": "I4/mmm", "share_of_atoms": 0.425, "formation_energy_eV_per_atom": -3.413, "structure_is_from": "the Materials Project"}, {"formula": "SrTiO3", "space_group": "I4/mcm", "share_of_atoms": 0.375, "formation_energy_eV_per_atom": -3.454, "structure_is_from": "the Materials Project"}, {"formula": "Y2O3", "space_group": "Ia-3", "share_of_atoms": 0.125, "formation_energy_eV_per_atom": -3.871, "structure_is_from": "the Materials Project"}, {"formula": "SrO2", "space_group": "C2/c", "share_of_atoms": 0.075, "formation_energy_eV_per_atom": -2.097, "structure_is_from": "OQMD"}], "energy_above_that_mixture_meV_per_atom": 99}, "structure": {"cell": {"a": 8.044}, "sites": [["Sr", "8c", 0.25, 0.25, 0.25], ["Y", "2a", 0, 0, 0], ["Ti", "6b", 0, 0.5, 0.5], ["O", "12d", 0.25, 0, 0.5], ["O", "12e", 0.2674, 0, 0]], "relaxed_in": "r²SCAN", "before_relaxation": {"source": "a calculated one from the Alexandria database", "space_group": "Im-3m", "cell": {"a": 8.123}, "sites": [["Sr", "8c", 0.25, 0.25, 0.25], ["Y", "2a", 0, 0, 0], ["Ti", "6b", 0, 0.5, 0.5], ["O", "12d", 0.25, 0, 0.5], ["O", "12e", 0.2675, 0, 0]]}}, "notes_on_the_results": {"notes": ["Through its 12 O, Sr shares faces with 6 Sr, 2 Y and 6 Ti, and corners with 12 Sr. Through its 6 O, Y shares faces with 8 Sr, and corners with 6 Ti. Through its 6 O, Ti shares faces with 8 Sr, and corners with 2 Y and 4 Ti (Ti–O–Ti 180°).", "The formation energy is relative to fcc Sr (ferromagnetic in r²SCAN, unlike the real metal; the moments lower that metal by about 8 meV per Sr atom), hcp Y (ferromagnetic in r²SCAN, unlike the real metal; the moments lower that metal by about 40 meV per Y atom), ω-Ti (lower in r²SCAN than its usual form) and O₂ molecules.", "The SrO₂ in the mixture lies 9 meV per atom below a measured form, which is in space group I4/mmm (COD 1010114).", "The magnetic order is undecided, since the lowest states are too close to rank with confidence.", "Its Fermi level lies about 0.2 eV below a gap of about 2.7 eV, with 1 hole between them for every 20 atoms. A functional without exact exchange, or a high symmetry, can spread out a carrier that the real crystal traps."]}, "run_times": {"relaxation_and_ground_state": ["The learned potential PET-MAD, first guess at the structure, which DFT may not use (20 atoms): 12 s on 4 vCPUs (Intel Xeon).", "r²SCAN single point, 6 runs (20 atoms): from 14 s (108 k-points, light settings) to 31 s (5×5×5 k-mesh, spin-polarised, light settings) on 4 vCPUs (Intel Xeon), summing to 2.0 min.", "r²SCAN single point, 3 runs (spin-polarised): from 13 s (20 atoms, 7×7×7 k-mesh) to 24 s (40 atoms, 54 k-points, light settings) on 16 vCPUs (Intel Xeon), summing to 56 s.", "r²SCAN relaxation (20 atoms, 6×6×6 k-mesh, 4 steps): 11 s on 16 vCPUs (Intel Xeon).", "r²SCAN single point with band energies, 2 runs (20 atoms, 7×7×7 k-mesh, spin-polarised): 10 s (bands at 4 k-points) and 17 s (bands at 50 k-points) on 16 vCPUs (Intel Xeon).", "Together these used 34 vCPU-minutes."]}}